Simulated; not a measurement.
{"formula": "ErPdBi", "space_group": "F-43m", "property": "the elastic constants, and the bulk, shear and Young's moduli", "method": {"name": "small strains, starting from the crystal as relaxed in r²SCAN+D3", "program": "our DFT code", "run_in": "r²SCAN+D3", "as_run": ["Our DFT code strained the relaxed crystal, in r²SCAN+D3."], "in_general": "The cell is strained slightly along each independent direction, its atoms are relaxed, and the elastic constants are read from the stresses, in the ground state's own method and magnetic order. The moduli are Hill's means for a dense polycrystal at 0 K. They say how a perfect crystal gives at first, and nothing of when it yields or breaks. Our DFT code, VASP or ABINIT gives the forces and stresses, and our own scripts fit the constants to them. Outside our DFT code they also relax the atoms, and they correct VASP's stress for its cutoff.", "caveats": ["Our PAW files hold the 4f electrons of Er in the core, as those of a trivalent ion, so its 4f moments and levels are left out unless a method treats that shell by name."]}, "notes": ["Our DFT code strained the relaxed crystal, in r²SCAN+D3."], "values": {"bulk_modulus_in_GPa": 95, "shear_modulus_in_GPa": 45, "Young's_modulus_in_GPa": 117}, "structure": {"cell": {"a": 6.596}, "sites": [["Er", "4a", 0, 0, 0], ["Pd", "4c", 0.25, 0.25, 0.25], ["Bi", "4b", 0.5, 0.5, 0.5]], "relaxed_in": "r²SCAN+D3", "starting_structure": "a calculated one from the Materials Project"}, "notes_on_the_results": {"notes": ["Elastic constants in GPa (atoms relaxed under strains of about 2%): C₁₁ = 150, C₁₂ = 67.0, C₄₄ = 47.7.", "A polycrystal, by Hill's mean: bulk modulus 94.6 GPa, shear modulus 45.0 GPa, Young's modulus 117 GPa, Poisson's ratio 0.29."]}, "run_times": {"this_calculation": ["Our DFT code, r²SCAN+D3 relaxation in a fixed cell for the elastic constants, 2 runs (3 atoms, 16×16×16 k-mesh): 30 s (4 steps) and 44 s (5 steps) on 16 vCPUs (AMD EPYC)."]}}